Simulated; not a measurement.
{"formula": "AgGaGeSe4", "space_group": "I-4", "property": "Seebeck coefficient against doping and temperature", "of": {"carriers": "electrons"}, "method": {"name": "Boltzmann equation at a constant relaxation time, on HSE06's bands with spin–orbit coupling, as our own script fitted them to its levels and r²SCAN's", "program": "The DFT code and BoltzTraP2 26.3.1", "known_error": "In our only tests with gaps over 1 eV in r²SCAN, on three oxides and TiCoSb, whose gaps reach 2.2 eV, it fell short of all 14 measured coefficients, typically by a third."}, "notes": ["BoltzTraP2 interpolated the bands from 350 k-points that symmetry leaves distinct, and misses further points near the edges by about 1 meV.", "Each mass is that of one parabolic band with as many electrons and the same conductivity or Seebeck coefficient.", "The values without an axis are for grains of all orientations side by side.", "While one sign of carrier conducts, the coefficient depends on how the relaxation time changes with energy, and not on its length. The second set of values has scattering in proportion to the density of states, which in doped crystals missed measurements by more, nearly always falling short, and sometimes had the wrong sign.", "Doping only moves the Fermi level in the static crystal's bands, which is crude at 10²¹ per cm³. Phonon drag and polarons are left out, and whether the crystal can be so doped or so heated isn't calculated.", "The remaining notes are on the crystal's structure and ground state.", "r²SCAN+rVV10 puts Cu's and Ag's filled d levels too high, so such a compound's gap is typically 0.6 to 1.1 eV too narrow, and can close."], "caution": "The crystal's structure or ground state is in some doubt; see the notes after the results.", "values": {"net_doping_per_cm3": [1e+18, 1e+19, 1e+20, 1e+21], "seebeck_coefficient_microvolt_per_K": {"300 K": [-303, -129, -63, -44], "600 K": [-418, -234, -131, -83], "900 K": [-534, -344, -200, -112]}, "seebeck_coefficient_with_scattering_by_density_of_states_microvolt_per_K": {"300 K": [-250, -84, 39, 17], "600 K": [-339, -151, 1, 48], "900 K": [-416, -222, -52, 51]}, "seebeck_coefficient_by_axis_microvolt_per_K": {"a": {"300 K": [-304, -129, -66, -49], "600 K": [-420, -237, -138, -90], "900 K": [-542, -352, -210, -119]}, "c": {"300 K": [-303, -128, -54, -6], "600 K": [-408, -222, -103, -26], "900 K": [-502, -310, -155, -50]}}, "conductivity_over_relaxation_time_1e18_per_ohm_m_s": {"300 K": [0.12, 1.1, 7.5, 31], "600 K": [0.099, 0.93, 6.3, 29], "900 K": [0.065, 0.63, 4.8, 25]}, "conductivity_over_relaxation_time_by_axis_1e18_per_ohm_m_s": {"a": {"300 K": [0.14, 1.3, 8.9, 42], "600 K": [0.12, 1.1, 7.6, 38], "900 K": [0.079, 0.76, 5.9, 34]}, "c": {"300 K": [0.079, 0.75, 4.6, 11], "600 K": [0.063, 0.59, 3.6, 9.8], "900 K": [0.038, 0.36, 2.5, 8.4]}}, "fermi_level_above_the_conduction_band_bottom_eV": {"300 K": [-0.02, 0.06, 0.24, 0.43], "600 K": [-0.12, 0.02, 0.2, 0.4], "900 K": [-0.26, -0.08, 0.13, 0.37]}, "conductivity_mass_in_electron_masses": {"300 K": [0.23, 0.25, 0.38, 0.9], "600 K": [0.29, 0.3, 0.45, 0.98], "900 K": [0.43, 0.45, 0.59, 1.1]}, "seebeck_mass_in_electron_masses": {"300 K": [0.23, 0.23, 0.46, 1.5], "600 K": [0.28, 0.3, 0.54, 1.4], "900 K": [0.46, 0.48, 0.69, 1.4]}, "highest_power_factor_over_relaxation_time_1e10_W_per_m_K2_s": {"300 K": 6.1, "600 K": 20, "900 K": 32}, "doping_at_that_power_factor_per_cm3": {"300 K": 9e+20, "600 K": 8e+20, "900 K": 8e+20}, "seebeck_coefficient_at_that_power_factor_microvolt_per_K": {"300 K": -46, "600 K": -88, "900 K": -119}, "with_a_coefficient_of_at_least_100_microvolt_per_K": {"highest_power_factor_over_relaxation_time_1e10_W_per_m_K2_s": {"300 K": 1.9, "600 K": 19}, "doping_at_that_power_factor_per_cm3": {"300 K": 9e+18, "600 K": 5e+20}, "seebeck_coefficient_at_that_power_factor_microvolt_per_K": {"300 K": -134, "600 K": -100}}, "gap_of_these_bands_eV": 2.17}, "structure": {"cell": {"a": 5.887, "c": 10.25}, "sites": [["Ag", "2a", 0, 0, 0], ["Ga", "2b", 0, 0, 0.5], ["Ge", "2c", 0, 0.5, 0.25], ["Se", "8g", 0.2343, 0.2349, 0.3615]], "relaxed_in": "r²SCAN+rVV10", "starting_structure": "a calculated one from the Alexandria database"}, "ground_state": {"method": "r²SCAN+rVV10", "program": "dft", "energy_above_hull_meV_per_atom": 8, "magnetic_order": "none"}, "notes_on_the_results": {"notes": ["The bands are r²SCAN's, corrected by a fit to HSE06's own levels at 36 k-points. Near the edges the fit misses a point that is left out of it by about 2 meV, on average.", "The bands have a gap of 2.17 eV, against a gap of 1.63 eV in r²SCAN with spin–orbit coupling.", "Within 0.3 eV of their bottom, the conduction bands have minima at Γ (one valley) and at the zone-boundary point k = (0.5, 0.5, 0) (2 valleys, 0.26 eV higher). Here k is in the reciprocal axes of the conventional cell. Valleys with a barrier of under 15 meV between them count as one.", "The highest power factor is sought among the dopings of 10¹⁷ to 10²¹ per cm³ that give the coefficient the carriers' own sign, and leave the Fermi level within 0.5 eV of the gap. At 300 and 600 K its coefficient is under 100 μV/K in size, so the carriers' own conduction of heat would leave a poor thermoelectric.", "The remaining notes are on the crystal's structure and ground state.", "The crystal lies 8 meV per atom above another structure of this formula, one from our own calculations in space group I-4 too but with its atoms arranged differently."]}, "run_times": {"this_property": ["r²SCAN single point, 2 runs (7 atoms): 9 s (4×4×4 k-mesh) and 16 s (245 k-points) on 4 vCPUs (AMD EPYC).", "r²SCAN single point with band energies, 3 runs (7 atoms, 4×4×4 k-mesh): from 10 s (bands at 13 k-points) to 15 s (bands at 63 k-points) on 4 vCPUs (AMD EPYC), summing to 35 s.", "r²SCAN+SOC single point with band energies, 5 runs (7 atoms, 4×4×4 k-mesh): from 13 s (bands at 39 k-points) to 26 s (bands at 117 k-points) on 16 vCPUs (AMD EPYC), summing to 1.9 min.", "r²SCAN+SOC single point with band energies, 3 runs (7 atoms, 4×4×4 k-mesh): from 30 s (bands at 6 k-points) to 48 s (bands at 8 k-points) on 4 vCPUs (Intel Xeon), summing to 2.0 min.", "Gaussian-process model of a hybrid's correction to the bands, 3 runs: 2 to 3 s each on 4 vCPUs (Intel Xeon), summing to 7 s.", "HSE06+SOC single point with band energies, 2 runs (7 atoms, 3×3×3 k-mesh, light settings): 61 s (bands at 12 k-points) and 3.4 min (bands at 18 k-points) on 16 vCPUs.", "BoltzTraP2, band interpolation and Boltzmann transport (7 atoms, 12 bands, 350 irreducible k-points): 8 s on 4 vCPUs (AMD EPYC).", "BoltzTraP2, band interpolation and search for valleys (7 atoms, 12 bands, 350 irreducible k-points): 3 s on 4 vCPUs (Intel Xeon).", "Together these used 1.9 vCPU-hours."]}}